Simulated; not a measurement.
{"material": "CuPd(110) on Mo₂C(101) (ζ-Fe₂N structure)", "family": "metal films on conducting carbides and nitrides", "design": {"metal": "CuPd(110)", "substrate": "Mo2C(101)"}, "interface": "CuPd(110) on Mo₂C(101) (ζ-Fe₂N structure)", "metal_structure": "caesium chloride", "model": "A clean film on a clean face, at 0 K. It is strained to a common cell with at least six of its atoms to a layer, and never to a smaller one or a multiple of that, even where the two lattices match, so it usually meets the face at many different sites. The work of adhesion is the work to part them, or twice the metal's surface energy if that is less. The contact angle follows from it by the Young–Dupré equation.", "method": "r²SCAN+rVV10 with PAW, in the DFT code. The learned potential PET-MAD searched for the face's reconstruction and the film's placing, and DFT relaxed the lowest that it found, with the ceramic's lower half held and the film's outer layers rigid. There is no dipole correction. The search had left different reconstructions on the slab's top and its underside, and the film was laid on each. The first is the top's, and the second is the underside's, copied to the top. The work is counted from the more stable interface, which is the first, to the lower of the two bare slabs and of the two free films. The structures, the distances and the work before the sides relax are that interface's. The ceramic's surface energy is that of a slab with the lower of those two reconstructions on both sides, by r²SCAN+rVV10, with its own PAW datasets and a smooth cutoff centred on 450 eV. Each material's crystal, the ceramic's surface energy and the metal's were calculated once beforehand, and aren't among this design's timed runs. The crystals are from the DFT code, and a surface energy whose method isn't given above is from the DFT code.", "check_against_measurements": {"summary": "The work of adhesion was compared with published wetting, mostly read at second hand (Samsonov 1980, Xiao 1996, Nicholas 1998, Frage 2002, and others). Nearly all is of liquid drops, whose works were divided by 0.78, the median ratio of the liquids' measured tensions to the calculated surface energies. Only six pairs on these crystals were scored, too few for a verdict. Changes between Ag, Cu, Co and Ni on TiN were 0.89 J/m² off, against 1.68 for predicting none. The one change of substrate was 2.7 J/m² off, against a single doubtful angle for Co on ZrN, so the least change is supported only for a change of metal. On TiN and TiC, Ag, Cu, Co and Sn came out 0.5 to 1.2 J/m² too high. Pairs that reacted in the laboratory or were disputed were left out, though some are allowed here, such as Co on TiC. The angle was not scored, and the height is unchecked. Those six are all on the rock salt structure. Two that were found later, Cu on Mo₂C and Ag on Ti₂SnC, were missed by 0.1 and 0.2 J/m². The second was calculated to wet fully, so its value is just twice silver's surface energy. The other structures are unchecked, as are films of Sb, Bi and compounds.", "properties": {"work of adhesion": {"bar": "missed, with an error in a change of 1.30 J/m² where at most 0.45 was allowed, on 4 independent changes where 8 were needed", "least_change_taken_as_resolved": "1.5 J/m²"}}}, "warnings": ["The film is perfectly ordered, and none of its elements is let gather at a face. Its contact angle is only formal."], "caution": "Some of these results are doubtful; see the notes after them.", "work_of_adhesion_J_per_m2": 3.32, "work_to_part_J_per_m2": 3.32, "work_to_part_before_sides_relax_J_per_m2": 4.03, "work_to_part_by_PET_MAD_J_per_m2": null, "given_back_as_sides_relax_J_per_m2": null, "contact_angle_degrees": 46, "metal_surface_energy_J_per_m2": 1.95, "ceramic_surface_energy_mean_of_both_faces_J_per_m2": 3.02, "first_layer_above_highest_ceramic_atom_angstrom": 1.88, "first_layer_to_nearest_ceramic_atom": {"Cu–Mo": {"least_angstrom": 2.55, "mean_angstrom": 2.65, "film_atoms": 7, "film_atoms_near_the_least": 7, "near_means_within_angstrom": 0.35}, "Cu–C": {"least_angstrom": 1.99, "mean_angstrom": 2.84, "film_atoms": 7, "film_atoms_near_the_least": 2, "near_means_within_angstrom": 0.35}, "Pd–Mo": {"least_angstrom": 2.43, "mean_angstrom": 2.65, "film_atoms": 7, "film_atoms_near_the_least": 6, "near_means_within_angstrom": 0.35}, "Pd–C": {"least_angstrom": 2.13, "mean_angstrom": 2.75, "film_atoms": 7, "film_atoms_near_the_least": 3, "near_means_within_angstrom": 0.35}}, "in_the_top_angstrom_of_a_cell_of_the_bare_face": "2 C and 4 Mo, for the reconstruction under the film", "area_angstrom2": 84.8, "film_principal_strains": [0.0439, -0.0672], "angle_as_laid_between_film_shortest_in_plane_bond_and_face_shortest_repeat_degrees": 34.9, "k_mesh": [3, 3, 1], "crystals": ["Mo₂C is indexed in Pbcn, with a = 4.718 Å, b = 6.040 Å, c = 5.197 Å, as DFT relaxed it. It started from the Materials Project's entry mp-1552, which PET-MAD relaxed first.", "CuPd is indexed in Pm-3m, with a = 2.966 Å, as DFT relaxed it. It started from the Crystallography Open Database's entry 9008813, which PET-MAD relaxed first."], "structure_relaxed_by_PET_MAD": {"cell_angstrom": [[-7.02, 6.04, 0.0], [-7.02, -6.04, 0.0], [0.0, 0.0, 28.549]], "elements": ["Mo", "Mo", "Mo", "Mo", "C", "C", "C", "C", "Mo", "Mo", "Mo", "Mo", "Mo", "Mo", "Mo", "Mo", "C", "C", "C", "C", "Mo", "Mo", "Mo", "Mo", "Mo", "Mo", "Mo", "Mo", "C", "C", "C", "C", "Mo", "Mo", "Mo", "Mo", "Mo", "Mo", "Mo", "Mo", "C", "C", "C", "C", "Mo", "Mo", "Mo", "Mo", "Mo", "Mo", "Mo", "Mo", "C", "C", "C", "C", "Mo", "Mo", "Mo", "Mo", "Mo", "Mo", "Mo", "Mo", "C", "C", "C", "C", "Mo", "Mo", "Mo", "Mo", "Pd", "Pd", "Pd", "Pd", "Pd", "Pd", "Pd", "Cu", "Cu", "Cu", "Cu", "Cu", "Cu", "Cu", "Pd", "Pd", "Pd", "Pd", "Pd", "Pd", "Pd", "Cu", "Cu", "Cu", "Cu", "Cu", "Cu", "Cu", "Pd", "Pd", "Pd", "Pd", "Pd", "Pd", "Pd", "Cu", "Cu", "Cu", "Cu", "Cu", "Cu", "Cu", "Pd", "Pd", "Pd", "Pd", "Pd", "Pd", "Pd", "Cu", "Cu", "Cu", "Cu", "Cu", "Cu", "Cu"], "positions_angstrom": [[-6.094, 3.778, 5.5], [-6.094, -2.262, 5.5], [-6.236, 0.759, 5.655], [-6.236, -5.281, 5.655], [-1.283, 0.702, 5.688], [-8.303, 0.702, 5.688], [-4.729, 2.273, 5.515], [-4.729, -3.767, 5.515], [-3.352, 0.756, 6.053], [-10.371, 0.756, 6.053], [-10.419, -2.264, 6.266], [-3.399, -2.264, 6.266], [-8.244, -3.729, 7.119], [-8.244, 2.31, 7.119], [-8.212, -0.7, 7.238], [-1.192, -0.7, 7.238], [-11.745, -0.741, 5.513], [-4.725, -0.741, 5.513], [-6.771, 3.784, 7.381], [-6.771, -2.256, 7.381], [-12.323, -0.73, 7.677], [-5.303, -0.73, 7.677], [-5.309, 2.242, 7.677], [-5.309, -3.798, 7.677], [-10.127, -2.226, 8.815], [-3.107, -2.226, 8.815], [-3.076, 0.716, 8.804], [-10.096, 0.716, 8.804], [-5.149, 0.739, 9.147], [-12.168, 0.739, 9.147], [-8.659, -3.759, 9.147], [-8.659, 2.281, 9.147], [-7.227, -5.304, 9.407], [-7.227, 0.736, 9.407], [-7.194, -2.284, 9.443], [-7.194, 3.756, 9.443], [-4.998, 2.289, 10.598], [-4.994, -3.753, 10.574], [-11.989, -0.723, 10.627], [-4.971, -0.706, 10.642], [-7.073, -0.75, 10.891], [-7.069, 5.289, 10.87], [-10.586, -2.257, 10.942], [-3.563, -2.266, 10.92], [-9.147, -0.739, 11.197], [-2.12, -0.756, 11.17], [-9.153, -3.769, 11.175], [-9.133, 2.267, 11.192], [-6.927, 3.792, 12.35], [-6.978, -2.292, 12.333], [-6.919, 0.718, 12.417], [-6.931, -5.307, 12.353], [-1.977, 0.739, 12.661], [-8.979, 0.75, 12.717], [-5.472, 2.29, 12.642], [-5.479, -3.765, 12.59], [-4.045, 0.748, 12.886], [-11.055, 0.748, 12.882], [-10.971, -2.291, 13.014], [-3.968, -2.33, 12.97], [-8.778, -3.71, 14.012], [-8.756, 2.404, 14.04], [-8.926, -0.851, 14.095], [-1.876, -0.86, 14.04], [-10.948, -0.698, 14.499], [-3.904, -0.756, 14.381], [-7.408, -2.23, 14.551], [-7.316, 3.871, 14.529], [-12.97, -0.566, 14.516], [-5.902, -0.77, 14.438], [-6.067, 2.266, 14.61], [-6.073, -3.852, 14.543], [-14.596, 3.201, 16.613], [-10.569, 1.273, 15.702], [-20.504, -0.299, 16.818], [-15.357, 0.527, 16.33], [-11.458, -1.336, 16.607], [-16.632, -2.152, 16.415], [-19.439, 2.138, 16.959], [-17.043, 2.608, 16.338], [-12.898, 0.917, 16.773], [-16.055, 5.395, 16.705], [-17.935, 0.157, 16.12], [-14.089, -1.806, 16.584], [-12.049, 3.421, 16.611], [-15.114, -4.312, 16.586], [-16.254, 3.823, 18.76], [-12.226, 2.124, 18.843], [-8.223, 0.395, 18.86], [-17.221, 1.219, 18.568], [-13.24, -0.52, 18.787], [-18.221, -1.332, 18.679], [-14.27, -3.079, 18.81], [-14.718, 1.642, 18.732], [-10.717, 0.001, 18.691], [-13.715, 4.217, 18.841], [-15.722, -0.922, 18.647], [-11.681, -2.594, 18.895], [-16.758, -3.552, 18.624], [-19.688, 0.742, 18.97], [-14.595, 3.099, 20.952], [-10.584, 1.374, 20.952], [-20.612, -0.352, 20.952], [-15.598, 0.511, 20.952], [-11.587, -1.215, 20.952], [-16.601, -2.078, 20.952], [-19.609, 2.237, 20.952], [-17.102, 2.668, 20.952], [-13.091, 0.942, 20.952], [-16.099, 5.257, 20.952], [-18.105, 0.08, 20.952], [-14.094, -1.646, 20.952], [-12.088, 3.531, 20.952], [-15.096, -4.235, 20.952], [-16.601, 3.962, 23.049], [-12.59, 2.237, 23.049], [-8.578, 0.511, 23.049], [-17.604, 1.374, 23.049], [-13.592, -0.352, 23.049], [-18.606, -1.215, 23.049], [-14.595, -2.94, 23.049], [-15.096, 1.805, 23.049], [-11.085, 0.08, 23.049], [-14.094, 4.394, 23.049], [-16.099, -0.783, 23.049], [-12.088, -2.509, 23.049], [-17.102, -3.372, 23.049], [-20.111, 0.942, 23.049]]}, "structure_relaxed_by_DFT": {"cell_angstrom": [[-7.02, 6.04, 0.0], [-7.02, -6.04, 0.0], [0.0, 0.0, 28.549]], "elements": ["Mo", "Mo", "Mo", "Mo", "C", "C", "C", "C", "Mo", "Mo", "Mo", "Mo", "Mo", "Mo", "Mo", "Mo", "C", "C", "C", "C", "Mo", "Mo", "Mo", "Mo", "Mo", "Mo", "Mo", "Mo", "C", "C", "C", "C", "Mo", "Mo", "Mo", "Mo", "Mo", "Mo", "Mo", "Mo", "C", "C", "C", "C", "Mo", "Mo", "Mo", "Mo", "Mo", "Mo", "Mo", "Mo", "C", "C", "C", "C", "Mo", "Mo", "Mo", "Mo", "Mo", "Mo", "Mo", "Mo", "C", "C", "C", "C", "Mo", "Mo", "Mo", "Mo", "Pd", "Pd", "Pd", "Pd", "Pd", "Pd", "Pd", "Cu", "Cu", "Cu", "Cu", "Cu", "Cu", "Cu", "Pd", "Pd", "Pd", "Pd", "Pd", "Pd", "Pd", "Cu", "Cu", "Cu", "Cu", "Cu", "Cu", "Cu", "Pd", "Pd", "Pd", "Pd", "Pd", "Pd", "Pd", "Cu", "Cu", "Cu", "Cu", "Cu", "Cu", "Cu", "Pd", "Pd", "Pd", "Pd", "Pd", "Pd", "Pd", "Cu", "Cu", "Cu", "Cu", "Cu", "Cu", "Cu"], "positions_angstrom": [[-6.094, 3.778, 5.5], [-6.094, -2.262, 5.5], [-6.236, 0.759, 5.655], [-6.236, -5.281, 5.655], [-1.283, 0.702, 5.688], [-8.303, 0.702, 5.688], [-4.729, 2.273, 5.515], [-4.729, -3.767, 5.515], [-3.352, 0.756, 6.053], [-10.371, 0.756, 6.053], [-10.419, -2.264, 6.266], [-3.399, -2.264, 6.266], [-8.244, -3.729, 7.119], [-8.244, 2.31, 7.119], [-8.212, -0.7, 7.238], [-1.192, -0.7, 7.238], [-11.745, -0.741, 5.513], [-4.725, -0.741, 5.513], [-6.771, 3.784, 7.381], [-6.771, -2.256, 7.381], [-12.323, -0.73, 7.677], [-5.303, -0.73, 7.677], [-5.309, 2.242, 7.677], [-5.309, -3.798, 7.677], [-10.127, -2.226, 8.815], [-3.107, -2.226, 8.815], [-3.076, 0.716, 8.804], [-10.096, 0.716, 8.804], [-5.149, 0.739, 9.147], [-12.168, 0.739, 9.147], [-8.659, -3.759, 9.147], [-8.659, 2.281, 9.147], [-7.227, -5.304, 9.407], [-7.227, 0.736, 9.407], [-7.194, -2.284, 9.443], [-7.194, 3.756, 9.443], [-5.01, 2.31, 10.59], [-5.003, -3.736, 10.57], [-11.991, -0.722, 10.632], [-4.978, -0.711, 10.638], [-7.073, -0.743, 10.883], [-7.071, 5.29, 10.87], [-10.588, -2.255, 10.974], [-3.558, -2.268, 10.941], [-9.151, -0.725, 11.153], [-2.126, -0.733, 11.125], [-9.157, -3.773, 11.166], [-9.123, 2.26, 11.183], [-6.94, 3.769, 12.314], [-6.983, -2.29, 12.307], [-6.925, 0.708, 12.406], [-6.94, -5.308, 12.338], [-1.988, 0.746, 12.629], [-8.983, 0.727, 12.701], [-5.493, 2.266, 12.611], [-5.507, -3.762, 12.575], [-4.055, 0.723, 12.867], [-11.062, 0.741, 12.855], [-11.01, -2.32, 13.05], [-3.984, -2.353, 12.993], [-8.797, -3.7, 13.981], [-8.773, 2.409, 13.989], [-8.921, -0.855, 14.091], [-1.873, -0.856, 13.98], [-10.953, -0.641, 14.495], [-3.866, -0.726, 14.404], [-7.394, -2.238, 14.502], [-7.353, 3.874, 14.538], [-13.011, -0.579, 14.456], [-5.879, -0.78, 14.409], [-6.054, 2.342, 14.584], [-6.046, -3.806, 14.537], [-14.657, 3.231, 16.54], [-10.581, 1.262, 15.658], [-20.548, -0.315, 16.747], [-15.37, 0.538, 16.245], [-11.422, -1.375, 16.498], [-16.638, -2.183, 16.336], [-19.464, 2.118, 16.917], [-17.079, 2.532, 16.294], [-12.918, 0.888, 16.698], [-16.057, 5.421, 16.666], [-17.959, 0.099, 16.21], [-14.079, -1.788, 16.557], [-12.062, 3.417, 16.598], [-15.124, -4.311, 16.532], [-16.29, 3.83, 18.672], [-12.259, 2.109, 18.763], [-8.261, 0.403, 18.795], [-17.253, 1.232, 18.553], [-13.276, -0.511, 18.721], [-18.244, -1.342, 18.623], [-14.316, -3.071, 18.738], [-14.759, 1.648, 18.644], [-10.756, -0.003, 18.601], [-13.745, 4.21, 18.761], [-15.758, -0.908, 18.553], [-11.72, -2.574, 18.806], [-16.798, -3.552, 18.542], [-19.718, 0.72, 18.889], [-14.588, 3.085, 20.867], [-10.577, 1.36, 20.867], [-20.605, -0.366, 20.867], [-15.591, 0.497, 20.867], [-11.579, -1.229, 20.867], [-16.594, -2.092, 20.867], [-19.602, 2.222, 20.867], [-17.095, 2.654, 20.867], [-13.084, 0.928, 20.867], [-16.092, 5.242, 20.867], [-18.098, 0.065, 20.867], [-14.086, -1.66, 20.867], [-12.081, 3.517, 20.867], [-15.089, -4.249, 20.867], [-16.594, 3.948, 22.964], [-12.582, 2.222, 22.964], [-8.571, 0.497, 22.964], [-17.596, 1.36, 22.964], [-13.585, -0.366, 22.964], [-18.599, -1.229, 22.964], [-14.588, -2.955, 22.964], [-15.089, 1.791, 22.964], [-11.078, 0.065, 22.964], [-14.086, 4.38, 22.964], [-16.092, -0.798, 22.964], [-12.081, -2.523, 22.964], [-17.095, -3.386, 22.964], [-20.103, 0.928, 22.964]]}, "notes_on_the_results": {"warnings": ["The film lies on a reconstruction that, when bare, is 0.17 J/m² above the other. The work to part assumes that the face has time to rebuild as it's bared, and would be 3.48 J/m² if it hadn't. A film that is laid cold may stay on the lower reconstruction, where it takes 3.17 J/m² to part.", "The face's reconstructions come from short searches, so the film or the bare face may prefer yet another."], "why_null": "work_to_part_by_PET_MAD_J_per_m2 and given_back_as_sides_relax_J_per_m2 weren't calculated for the slabs that give the work to part."}, "run_times": ["search of a film's placings with PET-MAD (128 atoms): 86 s on 16 vCPUs (Intel Xeon).", "r²SCAN+rVV10 relaxation of a slab, 5 runs (56 to 128 atoms): 50 to 630 s each on 16 vCPUs (AMD EPYC, Intel Xeon).", "r²SCAN+rVV10 single point of a bare slab, 2 runs (72 atoms): 46 to 87 s each on 16 vCPUs (AMD EPYC, Intel Xeon).", "r²SCAN+rVV10 single point of a bare film in the DFT code, 2 runs (56 atoms): 43 to 64 s each on 16 vCPUs (Intel Xeon).", "r²SCAN+rVV10 single point of a joined cell, 2 runs (128 atoms): 78 to 131 s each on 16 vCPUs (AMD EPYC, Intel Xeon).", "search of a film's placings with PET-MAD (128 atoms): 216 s on 16 vCPUs (AMD EPYC).", "r²SCAN+rVV10 relaxation of a joined cell (128 atoms): 485 s on 16 vCPUs (Intel Xeon).", "r²SCAN+rVV10 relaxation of a bare slab, 2 runs (72 atoms): 112 to 180 s each on 16 vCPUs (AMD EPYC).", "r²SCAN+rVV10 relaxation of a bare film in the DFT code, 2 runs (56 atoms): 55 to 569 s each on 16 vCPUs (AMD EPYC, Intel Xeon)."]}